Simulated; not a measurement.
{"formula": "Mg2MnPt3", "space_group": "Cmmm", "property": "altermagnetism and spin splitting", "method": {"name": "r²SCAN", "program": "dft", "known_error": "Its classing of a given order agreed with a second analysis for all 137 antiferromagnets in our tests, so it is as sure as the calculated order and structure."}, "notes": ["In the calculated order, spins are opposed in all of the Mn–Mn pairs at 2.89 Å and in none at 4.15 Å. The real crystal's pattern can be another.", "The values leave out spin–orbit coupling.", "The remaining notes are on the crystal's structure and ground state.", "r²SCAN can give a metal moments that are too large, or that the real one lacks, and can choose the wrong order."], "values": {"is_altermagnet": false, "largest_spin_moment_within_a_sphere_μB": 4.07}, "structure": {"cell": {"a": 4.15, "b": 12.466, "c": 7.077}, "sites": [["Mg", "2a", 0, 0, 0], ["Mg", "2d", 0, 0, 0.5], ["Mg", "4i", 0, 0.3336, 0], ["Mn", "4j", 0, 0.3308, 0.5], ["Pt", "4l", 0, 0.5, 0.2539], ["Pt", "8n", 0, 0.1674, 0.2531]], "relaxed_in": "r²SCAN", "starting_structure": "a calculated one from the Alexandria database"}, "ground_state": {"method": "r²SCAN", "program": "dft", "energy_above_hull_meV_per_atom": 18, "magnetic_order": "antiferromagnetic"}, "notes_on_the_results": {"notes": ["It isn't an altermagnet, since a translation takes one spin's atoms to the other's, which makes the two spins' bands the same at every k-point. None of the orders that were searched is one."]}}